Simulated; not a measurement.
{"formula": "GdCd4O(BO3)3", "space_group": "Cm", "property": "relaxed structure and ground state", "method": {"name": "r²SCAN+D4", "program": "dft", "in_general": "The crystal is relaxed with density functional theory in a plane-wave PAW code, using r²SCAN+D4, with spin. That is r²SCAN, a meta-GGA functional, with the D4 correction for dispersion forces. DFT starts from a learned potential's guess (PET-MAD or PET-OMat) where that lies near the starting structure, and from the starting structure too where the guess goes far. A few collinear magnetic orders are tried wherever a moment survives, and the relaxation keeps the starting symmetry unless such an order lowers it. All this is at 0 K, for perfectly ordered crystals, without zero-point energy, spin–orbit coupling or a Hubbard U. D4 adds an attraction between pairs of atoms, whose strength goes by their elements, their numbers of neighbours and their estimated charges, and a term for triples. For many elements the pairs' strength can change abruptly with the number of neighbours, which put steps of up to 40 meV per atom in the energies of their measured crystals as we scaled the cells. Such steps turned up with Be, Na, Mg, K, Ca, Cr, Mn, Fe, Co, Ni, Rb, Sr, Tc, Ru, Pd, In, Sn, Cs, Ba, Eu, Re, Os, Tl and Pb, though seldom with some of them. Smaller ones, of up to about 7 meV per atom, also turned up with some of the other elements, most often Mo and W."}, "structure": {"cell": {"a": 7.913, "b": 15.659, "c": 3.518, "beta": 100.04}, "sites": [["Gd", "2a", 0.0017, 0, -0.0077], ["Cd", "4b", 0.1434, 0.3875, 0.3366], ["Cd", "4b", 0.2676, 0.1845, 0.6374], ["B", "2a", 0.3752, 0, 0.7083], ["B", "4b", 0.4585, 0.3038, 0.0909], ["O", "2a", 0.2011, 0, 0.5816], ["O", "2a", 0.8221, 0, 0.4198], ["O", "4b", 0.0977, 0.1433, 0.071], ["O", "4b", 0.2982, 0.3257, 0.897], ["O", "4b", 0.4615, 0.0766, 0.7708], ["O", "4b", 0.4808, 0.2325, 0.3189]], "relaxed_in": "r²SCAN+D4", "starting_structure": "a measured one from the Crystallography Open Database", "before_relaxation": {"space_group": "Cm", "cell": {"a": 7.992, "b": 15.777, "c": 3.494, "beta": 100.22}, "sites": [["Gd", "2a", 0, 0, 0], ["Cd", "4b", 0.1487, 0.3878, 0.3389], ["Cd", "4b", 0.2664, 0.1782, 0.6449], ["B", "2a", 0.3818, 0, 0.7086], ["B", "4b", 0.4558, 0.3014, 0.0906], ["O", "2a", 0.2108, 0, 0.5966], ["O", "2a", 0.8248, 0, 0.4146], ["O", "4b", 0.094, 0.1472, 0.0786], ["O", "4b", 0.2939, 0.3209, 0.8846], ["O", "4b", 0.4627, 0.0771, 0.7616], ["O", "4b", 0.4752, 0.2303, 0.2996]]}}, "values": {"volume_Å3_per_atom": 11.92, "density_g_per_cm3": 6.18, "formation_energy_eV_per_atom": -2.262, "band_gap_eV": 2.66, "least_direct_gap_eV": 2.76, "magnetic_order": "antiferromagnetic", "net_spin_moment_μB_per_formula_unit": 0.0, "largest_atomic_spin_moment_μB": 6.84}, "measured": ["Measured at an unlisted temperature: a = 7.992 Å, b = 15.777 Å, c = 3.494 Å and β = 100.22° (Zou et al., Journal of Materials Chemistry, 2012; COD 7208618). The relaxed volume is 1.0% smaller. In the measured cell, the relaxed fractional coordinates put every atom within 0.11 Å of its measured place."], "notes_on_the_results": {"notes": ["Relaxed GdCd₄O(BO₃)₃: space group Cm, 18 atoms in the primitive cell, 11.92 Å³ per atom, 6.18 g/cm³", "Neighbours: Gd has 6 O at 2.24 to 2.38 Å [GdO₆ octahedron, angles 75 to 104°; 2 more O at 3.16 Å]. Cd1 has 6 O at 2.25 to 2.34 Å [CdO₆ octahedron, angles 79 to 102°]. Cd2 has 7 O (5 at 2.27 to 2.39 and 2 at 2.69 to 2.78 Å) [1 more O at 2.94 Å]. B1 and B2 have 3 O at 1.37 to 1.39 Å. O1 has 1 B at 1.37 Å and 2 Gd at 2.32 and 2.38 Å. O2 has 2 Gd at 2.24 and 2.25 Å and 2 Cd at 2.25 Å. O3 has 1 B at 1.39 Å, 2 Cd at 2.29 Å and 1 Gd at 2.37 Å. O4 and O5 have 1 B at 1.37 to 1.38 Å and 3 Cd at 2.27 to 2.39 Å. O6 has 1 B at 1.37 Å and 4 Cd (2 at 2.27 to 2.31 and 2 at 2.69 to 2.78 Å). The shortest Cd–B distance is 2.73 Å, Cd–Cd 3.44 Å, Gd–Gd 3.52 Å and Gd–Cd 3.72 Å.", "Formation energy: −2.262 eV per atom, from ferromagnetic hcp Gd (space group P6_3/mmc), hcp Cd (space group P6_3/mmc), α-rhombohedral B (space group R-3m) and O₂ molecules.", "Magnetism: antiferromagnetic, with no net moment. Spins are opposed in all of the Gd–Gd pairs at 3.52 Å. The spins form alternating (001) layers, 3.5 Å apart. The moments within atomic spheres, whose radii are about 0.4 of each atom's shortest bond and so grow with it, are Gd ±6.84 μB.", "This is the lowest state found from seven collinear starts. On the structure relaxed from parallel spins, rougher runs with fewer k-points give the states these energies in meV per Gd, by the share of Gd–Gd pairs that are opposed: this order (all at 3.52 Å, none at 7.91 Å and none at 8.77 Å), −2.3; all at 3.52 Å, none at 7.91 Å and all at 8.77 Å, −2.3; all at 3.52 Å, all at 7.91 Å and half at 8.77 Å, −2.3; half at 3.52 Å, all at 7.91 Å and half at 8.77 Å, −1.1; parallel, 0. With the full k-points, and relaxed only where that promised a gain, this state lies 2.3 meV per Gd below parallel spins. This order promised next to none, so its structure is the one to which the parallel start relaxed. The list leaves out further states, from 0.0 up.", "Band gap (r²SCAN+D4): 2.66 eV, indirect. The least direct gap is 2.76 eV. That is in the zone of the magnetic cell, which is twice as large as the crystal's primitive cell and folds its bands."]}, "run_times": {"this_calculation": ["r²SCAN+D4 single point, 4 runs (18 atoms, spin-polarised): from 19 s to 39 s (both of those: 48 k-points, light settings) on 4 vCPUs (AMD EPYC), summing to 1.7 min.", "r²SCAN+D4 single point, 8 runs (spin-polarised): from 8 s (36 atoms, 16 k-points, light settings) to 47 s (36 atoms, 96 k-points) on 16 vCPUs, summing to 3.1 min.", "r²SCAN+D4 relaxation (18 atoms, 48 k-points, spin-polarised, 6 steps): 18 s on 16 vCPUs (AMD EPYC).", "r²SCAN+D4 single point with band energies, 3 runs (36 atoms, 96 k-points, spin-polarised): from 53 s (bands at 21 k-points) to 84 s (bands at 80 k-points) on 16 vCPUs, summing to 3.2 min.", "Together these used 1.9 vCPU-hours."]}}